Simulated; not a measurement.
{"material": "amorphous As₄₅Se₃₈S₁₇", "family": "infrared chalcogenide glasses", "design": {"base": "As", "second": "S", "second_percent": 17, "third": "Se", "third_percent": 38, "fourth": null, "fourth_percent": 0}, "nominal_atomic_percent": {"As": 45.0, "S": 17.0, "Se": 38.0}, "method": "One cell of this glass, which learned potentials quenched from the melt and DFT then relaxed. One cell's values scatter about the glass's. The melts were cooled under a load, which was chosen to bring six trial glasses near their measured densities. So fast a quench leaves more disorder than a real glass has, and the composition may really crystallise or unmix. VASP then calculated the cells in r²SCAN+rVV10 at one k-point, without spin. A cell counts as relaxed if no force is over 0.15 eV/Å. A learned potential proposes how the ions follow a strain or a field, and directions in which it slides are pinned. That can leave one cell's modulus a fifth too high. The moduli are Voigt's averages, an upper bound. Neighbours are counted within 0.4 Å of the sum of their covalent radii but not across four-membered rings, and their means are over the atoms. The mean bond length averages each kind of bond's median. The formation energy is from the elements' crystals and molecules, whose runs had their own cutoff and k-meshes, with no correction. The electrons' responses are plain r²SCAN's. The spectrum is of independent electrons on a finer mesh, with the empty bands raised by HSE06's shift. Tauc's line is fitted where α is 100,000 to 400,000 per cm. The index is at 1550 nm, from that spectrum alone. The index leaves out the defects' absorption, below the Tauc gap or under 0.25 eV in r²SCAN. A nearly gapless cell's index can be a fifth from the others'.", "check_against_measurements": {"summary": "Against measurements on chalcogenide films and glasses, this method's mean error, and its root-mean-square error in a change, were: density 3% low and 4% (32 cases, and 1 with no value); Young's modulus 14% low and 20% (32 cases); index 7% high and 11% (18 cases); dielectric constant κ 4% high and 24% (8 cases, and 2 with no value); Tauc gap 22% low and 29% (27 cases). Over amorphous materials of all sorts, they were 1% high and 2% for 50 bond lengths, and 1% high and 13% for 53 coordination numbers. Between like materials the Tauc gap did no better than predicting no change. There were too few cases to judge dielectric constant κ. No formation energy or thermal conductivity was compared.", "properties": {"density": {"bar": "met", "least_change_taken_as_resolved": "10%"}, "Young's modulus": {"bar": "missed, with an error in a change of 20%, against a bar of 13% and 44% for predicting no change", "least_change_taken_as_resolved": "22%"}, "refractive index": {"bar": "missed, with an error in a change of 11%, against a bar of 3.5% and 22% for predicting no change", "least_change_taken_as_resolved": "13%"}, "mean bond length": {"bar": "missed, with an error in a change of 2.7% among films, against a bar of 2% and 22% for predicting no change", "least_change_taken_as_resolved": "4%"}, "mean coordination number": {"bar": "missed, with an error in a change of 13% (15% among films), against a bar of 10% and 69% for predicting no change", "least_change_taken_as_resolved": "17%"}}, "failed": {"Tauc gap, between like materials": "an error in a change of 29%, against a bar of 9% and 24% for predicting no change"}}, "atoms_in_the_cell": {"As": 44, "S": 17, "Se": 37}, "density_g_per_cm3": 4.08, "youngs_modulus_gpa": 14.595, "mean_coordination": 2.449, "mean_bond_length_angstrom": 2.39, "formation_energy_ev_per_atom": -0.039, "static_dielectric_constant": 9.59, "refractive_index": 2.764, "tauc_gap_ev": 1.65, "bulk_modulus_gpa": 11.288, "shear_modulus_gpa": 5.681, "electronic_dielectric_constant": 7.262, "hse06_gap_between_levels_at_gamma_ev": 1.847, "failures": [], "structure_from_the_learned_potential": {"cubic_cell_side_angstrom": 14.033, "positions_angstrom": {"As": [[10.385, 2.154, 10.371], [9.106, 3.342, 6.373], [8.684, 8.945, 0.418], [2.905, 11.737, 4.667], [0.558, 1.961, 9.533], [12.023, 3.4, 12.958], [12.088, 3.358, 3.931], [1.412, 0.531, 13.06], [9.187, 8.581, 6.091], [13.803, 0.852, 2.11], [12.396, 9.573, 2.993], [13.69, 5.761, 9.011], [6.36, 1.091, 7.522], [13.676, 6.185, 4.969], [12.99, 6.546, 1.709], [12.582, 12.804, 9.103], [3.328, 2.005, 12.459], [6.37, 2.98, 9.163], [3.124, 4.303, 9.43], [12.734, 9.884, 13.626], [13.665, 9.263, 9.996], [13.947, 2.653, 5.47], [4.923, 1.005, 3.365], [3.724, 8.733, 2.798], [5.217, 11.457, 7.777], [5.593, 6.068, 3.029], [10.384, 9.169, 8.225], [8.68, 2.282, 2.484], [7.618, 7.259, 9.337], [0.973, 8.327, 5.245], [0.245, 12.458, 1.683], [7.283, 9.507, 10.352], [8.308, 3.068, 13.149], [2.862, 1.854, 2.246], [8.649, 5.692, 3.982], [7.193, 11.891, 0.237], [11.674, 0.943, 3.271], [6.844, 5.864, 13.902], [13.555, 6.403, 12.271], [6.32, 9.65, 0.943], [3.814, 12.56, 11.215], [9.525, 13.752, 6.478], [8.811, 10.499, 3.241], [1.193, 9.388, 13.517]], "S": [[10.936, 11.293, 3.08], [12.03, 9.785, 11.495], [11.845, 6.522, 13.779], [4.801, 6.898, 13.529], [1.484, 8.781, 3.076], [12.057, 1.43, 11.812], [9.855, 7.333, 9.381], [7.485, 7.373, 2.968], [1.687, 13.416, 11.174], [2.411, 2.465, 8.319], [6.69, 4.361, 12.215], [13.945, 11.071, 8.632], [0.057, 4.203, 12.299], [6.666, 4.63, 4.373], [8.977, 10.89, 13.294], [4.493, 10.804, 3.356], [7.409, 1.996, 5.766]], "Se": [[5.037, 9.712, 9.385], [8.385, 7.276, 12.731], [8.18, 13.886, 8.504], [1.973, 6.199, 8.443], [10.424, 1.184, 1.254], [8.46, 3.963, 8.642], [0.034, 0.258, 7.914], [4.243, 13.359, 8.993], [4.341, 7.351, 4.676], [13.086, 9.781, 5.286], [2.384, 13.051, 0.639], [7.25, 7.506, 6.978], [10.551, 4.384, 11.272], [1.375, 4.584, 5.278], [0.874, 0.759, 4.238], [12.929, 12.298, 13.749], [1.363, 6.982, 13.671], [13.32, 4.126, 2.015], [8.381, 1.328, 11.521], [7.809, 12.542, 2.504], [13.065, 3.529, 8.443], [8.222, 10.735, 5.57], [10.855, 1.723, 6.742], [8.846, 10.789, 9.087], [1.645, 9.738, 11.236], [3.209, 10.554, 6.749], [4.149, 13.723, 5.278], [3.938, 3.121, 3.977], [12.546, 6.632, 7.088], [9.419, 4.537, 1.966], [11.074, 7.505, 2.943], [4.96, 0.222, 12.514], [11.284, 12.246, 7.094], [3.798, 3.2, 0.404], [4.989, 4.562, 7.935], [5.171, 9.001, 12.984], [6.99, 1.937, 0.837]]}}, "structure_relaxed_by_dft": {"cubic_cell_side_angstrom": 14.014, "positions_angstrom": {"As": [[10.386, 2.166, 10.299], [9.207, 3.282, 6.308], [8.775, 9.09, 0.368], [2.89, 11.722, 4.577], [0.534, 1.998, 9.471], [12.163, 3.359, 12.824], [12.115, 3.299, 3.953], [1.39, 0.569, 13.081], [9.144, 8.521, 6.124], [13.802, 0.822, 2.093], [12.267, 9.465, 2.943], [13.697, 5.749, 9.051], [6.409, 1.091, 7.486], [13.638, 6.172, 4.989], [12.936, 6.462, 1.712], [12.637, 12.772, 9.137], [3.261, 2.115, 12.475], [6.391, 3.038, 9.052], [3.225, 4.322, 9.362], [12.602, 9.847, 13.681], [13.692, 9.263, 10.155], [0.012, 2.6, 5.463], [4.951, 0.994, 3.362], [3.61, 8.696, 2.757], [5.174, 11.356, 7.737], [5.496, 6.009, 2.997], [10.316, 9.075, 8.271], [8.675, 2.258, 2.465], [7.494, 7.202, 9.343], [0.894, 8.333, 5.273], [0.231, 12.424, 1.639], [7.146, 9.459, 10.389], [8.353, 3.049, 13.121], [2.895, 1.95, 2.254], [8.585, 5.701, 3.964], [7.019, 11.929, 0.354], [11.677, 0.878, 3.279], [6.935, 5.897, 13.859], [13.689, 6.407, 12.292], [6.39, 9.586, 1.028], [3.865, 12.674, 11.205], [9.573, 13.712, 6.489], [8.687, 10.473, 3.316], [1.11, 9.396, 13.705]], "S": [[10.814, 11.173, 2.856], [11.94, 9.741, 11.538], [11.878, 6.387, 13.704], [4.852, 6.893, 13.587], [1.398, 8.941, 3.134], [12.103, 1.393, 11.693], [9.738, 7.245, 9.394], [7.399, 7.337, 2.9], [1.748, 13.547, 11.13], [2.419, 2.487, 8.294], [6.769, 4.399, 12.168], [13.912, 10.973, 8.64], [0.204, 4.202, 12.086], [6.623, 4.576, 4.319], [8.805, 11.106, 13.26], [4.471, 10.746, 3.264], [7.522, 1.92, 5.718]], "Se": [[4.889, 9.651, 9.37], [8.432, 7.374, 12.681], [8.203, 13.833, 8.497], [2.0, 6.247, 8.487], [10.44, 1.185, 1.245], [8.526, 3.975, 8.536], [0.034, 0.255, 7.868], [4.18, 13.307, 8.905], [4.256, 7.327, 4.64], [12.895, 9.689, 5.255], [2.372, 12.998, 0.61], [7.149, 7.516, 6.995], [10.583, 4.382, 11.266], [1.393, 4.624, 5.249], [0.933, 0.701, 4.207], [12.879, 12.262, 13.69], [1.416, 6.995, 13.832], [13.342, 4.073, 2.029], [8.354, 1.351, 11.444], [7.753, 12.564, 2.59], [13.041, 3.583, 8.321], [8.344, 10.768, 5.679], [10.953, 1.667, 6.77], [8.773, 10.692, 9.142], [1.592, 9.906, 11.459], [3.169, 10.51, 6.664], [4.21, 13.623, 5.257], [3.953, 3.067, 4.068], [12.647, 6.792, 7.171], [9.449, 4.507, 1.995], [10.958, 7.402, 2.869], [4.976, 0.395, 12.502], [11.29, 12.165, 7.184], [3.765, 3.352, 0.422], [4.986, 4.485, 7.711], [5.148, 9.0, 13.054], [6.995, 1.919, 0.795]]}}, "run_times": ["melt and quench on a learned NEP in LAMMPS, and an anneal on PET-MAD-S 1.6, 6 runs (98 to 102 atoms): 1,092 to 1,199 s each on 4 vCPUs (AMD EPYC).", "r²SCAN+rVV10 relaxation in VASP, 6 runs (98 to 102 atoms): 465 to 777 s each on 16 vCPUs (AMD EPYC, Intel Xeon).", "r²SCAN response to a field in VASP, 4 runs (98 to 102 atoms): 1,395 to 2,635 s each on 16 vCPUs (AMD EPYC, Intel Xeon).", "r²SCAN+rVV10 force constants in VASP, 4 runs (98 to 102 atoms): 526 to 987 s each on 16 vCPUs (AMD EPYC, Intel Xeon).", "r²SCAN+rVV10 elastic constants in VASP, 6 runs (98 to 102 atoms): 563 to 2,441 s each on 16 vCPUs (AMD EPYC, Intel Xeon).", "HSE06 levels in VASP, 4 runs (98 to 102 atoms): 149 to 176 s each on 16 vCPUs (Intel Xeon).", "r²SCAN optical spectrum in VASP, 4 runs (98 to 102 atoms): 396 to 733 s each on 16 vCPUs (AMD EPYC, Intel Xeon)."]}